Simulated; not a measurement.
{"formula": "Rh6Zn5Ga", "space_group": "Cmmm", "property": "relaxed structure and formation energy", "method": {"name": "r²SCAN", "program": "dft", "known_error": "On alloys and other crystals with few anions or none in our tests, it missed measured formation enthalpies by 0.05 eV per atom and volumes by 1.5% on average. Its competing phases and elements may have used any of our builds. Put on one zero, their energies agreed within 0.13 meV per atom in nine of ten, but about one magnetic run in fifty ended in another state."}, "notes": ["A learned potential took the relaxation's first steps, and DFT finished it. No distortion of lower symmetry was looked for, except any that an order of spins or orbitals brings, so the crystal may be unstable against one.", "The hull is built from a list of measured and predicted phases of these elements, in the same method. Most of those were relaxed by a learned potential and then loosely by DFT, which in a few left the potential's cell as it was.", "In our tests the cohesive energies of 22 transition metals missed by 0.4 eV per atom on average, and a compound carries its elements' errors in proportion.", "The states at the Fermi level are averaged over about 0.1 eV.", "A label such as Rh1 counts that element's sites, in the structure's order.", "The formation energy is relative to fcc Rh, hcp Zn and α-Ga.", "Our list of phases has no other structure of this formula, so none was compared."], "values": {"formation_energy_eV_per_atom": -0.525, "energy_above_hull_meV_per_atom": 0, "cohesive_energy_eV_per_atom": 4.09, "band_gap_eV": 0.0, "states_at_fermi_level_per_eV_per_atom": 0.38, "unenhanced_sommerfeld_coefficient_mJ_per_K2_per_mol_of_atoms": 0.91, "density_g_per_cm3": 10.54, "volume_Å3_per_atom": 13.31, "magnetic_order": "none", "dimensions_of_bonding": 3, "is_polar": false, "nearest_neighbours_Å": {"Rh–Ga": 2.57, "Rh–Zn": 2.57}, "neighbours": {"Rh1": "2 Ga at 2.57 Å, 6 Zn at 2.60 Å and 6 Rh (1 at 2.95, 4 at 2.97 and 1 at 3.03 Å)", "Rh2": "1 Ga at 2.57 Å, 7 Zn at 2.57 to 2.60 Å and 6 Rh at 2.97 to 3.02 Å", "Zn1": "8 Rh (4 at 2.57 and 4 at 2.60 Å), 4 Zn at 2.99 Å and 2 Ga at 2.99 Å", "Zn2": "8 Rh (4 at 2.59 and 4 at 2.60 Å) and 6 Zn (2 at 2.98 and 4 at 2.99 Å)", "Zn3": "8 Rh (2 at 2.57, 4 at 2.58 and 2 at 2.60 Å), 4 Zn (2 at 2.93 and 2 at 2.99 Å) and 2 Ga at 3.01 Å", "Ga": "8 Rh at 2.57 Å and 6 Zn (2 at 2.99 and 4 at 3.01 Å)"}, "lowest_mixture_of_other_formulas": [{"formula": "Rh4Zn3Ga", "space_group": "P4/mmm", "share_of_atoms": 0.667, "formation_energy_eV_per_atom": -0.566, "structure_is_from": "OQMD"}, {"formula": "RhZn", "space_group": "Pm-3m", "share_of_atoms": 0.333, "formation_energy_eV_per_atom": -0.436, "structure_is_from": "the Materials Project"}], "energy_above_that_mixture_meV_per_atom": -2}, "structure": {"cell": {"a": 4.221, "b": 12.663, "c": 5.976}, "sites": [["Rh", "4k", 0, 0, 0.2536], ["Rh", "8n", 0, 0.335, 0.2506], ["Zn", "2b", 0.5, 0, 0], ["Zn", "4i", 0, 0.1668, 0], ["Zn", "4j", 0, 0.1695, 0.5], ["Ga", "2c", 0.5, 0, 0.5]], "relaxed_in": "r²SCAN", "before_relaxation": {"source": "a calculated one from the Alexandria database", "space_group": "Cmmm", "cell": {"a": 4.266, "b": 12.808, "c": 6.063}, "sites": [["Rh", "4k", 0, 0, 0.2542], ["Rh", "8n", 0, 0.335, 0.2507], ["Zn", "2b", 0.5, 0, 0], ["Zn", "4i", 0, 0.1667, 0], ["Zn", "4j", 0, 0.1695, 0.5], ["Ga", "2c", 0.5, 0, 0.5]]}}, "notes_on_the_results": {"notes": ["The relaxed crystal is itself among the listed phases, one from Alexandria.", "No lower state came from starting with parallel spins."]}, "run_times": {"relaxation_and_ground_state": ["The learned potential PET-MAD, first guess at the structure, which DFT may not use (12 atoms): 12 s on 4 vCPUs (AMD EPYC).", "r²SCAN single point, 5 runs (12 atoms): from 13 s (192 k-points, light settings) to 29 s (540 k-points) on 4 vCPUs (AMD EPYC), summing to 1.7 min.", "r²SCAN relaxation (12 atoms, 270 k-points, 5 steps): 11 s on 16 vCPUs (AMD EPYC).", "r²SCAN single point with band energies (12 atoms, 320 k-points, bands at 244 k-points): 21 s on 16 vCPUs (AMD EPYC).", "Together these used 16 vCPU-minutes."]}}